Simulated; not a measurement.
{"formula": "K3Mn2SnCl9", "space_group": "P-3m1", "property": "electric field gradients and quadrupole couplings", "method": {"name": "r²SCAN+U+rVV10 (U = 1.7 eV on Mn)", "program": "dft", "known_error": "In our tests on 74 crystals, none a known magnet or with a U, 83 quadrupole couplings lay typically 10% from the measured ones, but small ones can be far off, and in four salts with nearly degenerate d orbitals Fe's Mössbauer splittings were mostly 1.6 to 3 times too large."}, "notes": ["The gradients are for atoms at rest. Vzz is the tensor's principal value of largest size. A coupling is the size of eQVzz/h, for the isotope's tabulated quadrupole moment Q (Stone, IAEA, INDC(NDS)-0833, 2021). A site's number counts its element's sites in the structure's order.", "Spin–orbit coupling is left out, which can move the gradients at and beside Sn. In our tests it moved some heavy elements' by next to nothing, and Bi's in Bi₂Se₃ by over half.", "The gradients are those of the magnetic state, whose order, uneven filling of the orbitals or slight distortion can give a site a gradient or an asymmetry that the structure's symmetry forbids. Where it makes a site's atoms differ, the largest is given. An NQR line leaves out the hyperfine field of that order, which would split it.", "The remaining notes are on the crystal's structure and ground state.", "In our tests on five chlorides and bromides, the gap in r²SCAN with a U was up to 1.5 eV too narrow.", "With spin–orbit coupling a gap in r²SCAN+U+rVV10 is usually too narrow, so it needn't be nearer the real one than the gap without.", "r²SCAN+U+rVV10 can choose the wrong magnetic order, or give one to a crystal that really has none."], "caution": "The crystal's structure or ground state is in some doubt; see the notes after the results.", "values": {"sites": {"K1": {"Vzz_1e21_V_per_m2": -0.195, "asymmetry": 0.0, "isotope": "39K", "quadrupole_coupling_size_MHz": 0.284, "highest_NQR_line_MHz": 0.142}, "K2": {"Vzz_1e21_V_per_m2": 0.26, "asymmetry": 0.0, "isotope": "39K", "quadrupole_coupling_size_MHz": 0.377, "highest_NQR_line_MHz": 0.188}, "Mn": {"Vzz_1e21_V_per_m2": 0.193, "asymmetry": 0.0, "isotope": "55Mn", "quadrupole_coupling_size_MHz": 1.54, "highest_NQR_line_MHz": 0.462}, "Sn": {"Vzz_1e21_V_per_m2": -2.27, "asymmetry": 0.0}, "Cl1": {"Vzz_1e21_V_per_m2": 8.85, "asymmetry": 0.07, "Vzz_axis": "towards a neighbouring Mn", "isotope": "35Cl", "quadrupole_coupling_size_MHz": 17.5, "highest_NQR_line_MHz": 8.75}, "Cl2": {"Vzz_1e21_V_per_m2": 9.19, "asymmetry": 0.13, "Vzz_axis": "along its bonds to Mn and Sn", "isotope": "35Cl", "quadrupole_coupling_size_MHz": 18.2, "highest_NQR_line_MHz": 9.11}}}, "structure": {"cell": {"a": 7.202, "c": 9.226}, "sites": [["K", "1a", 0, 0, 0], ["K", "2d", "1/3", "2/3", 0.2884], ["Mn", "2d", "1/3", "2/3", 0.8428], ["Sn", "1b", 0, 0, 0.5], ["Cl", "3e", 0.5, 0, 0], ["Cl", "6i", 0.1704, 0.8296, 0.6895]], "relaxed_in": "r²SCAN+U+rVV10 (U = 1.7 eV on Mn)", "starting_structure": "a calculated one from the Alexandria database"}, "ground_state": {"method": "r²SCAN+U+rVV10", "program": "dft", "energy_above_hull_meV_per_atom": 63, "magnetic_order": "antiferromagnetic"}, "notes_on_the_results": {"notes": ["By Löwdin's projections, Cl1's p orbital along the axis of Vzz holds 1.82 electrons, and the two across it 1.95 each on average; Cl2's p orbital along the axis of Vzz holds 1.75 electrons, and the two across it 1.94 each on average. These counts move charge from anions to cations, so they compare only between sites with like neighbours, and to about 0.03 electron. In our tests an imbalance of under 0.2 electron followed the gradient poorly.", "The remaining notes are on the crystal's structure and ground state.", "In rougher runs, whose k-points may differ, another magnetic order lies only 2.8 meV per Mn above the one that is given, and has a gap in r²SCAN+U+rVV10 that is about 0.3 eV narrower."]}, "run_times": {"this_property": ["r²SCAN+U+rVV10 single point with electric field gradients (15 atoms, 100 k-points, spin-polarised): 54 s on 16 vCPUs (Intel Xeon).", "r²SCAN+U+rVV10 single point (15 atoms, 100 k-points, spin-polarised): 52 s on 16 vCPUs (Intel Xeon).", "Together these used 28 vCPU-minutes."]}}